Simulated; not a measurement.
{"formula": "ZnIn2Sn", "space_group": "P4/mmm", "property": "electric field gradients and quadrupole couplings", "method": {"name": "r²SCAN", "program": "dft", "known_error": "In our tests on 74 crystals, 83 quadrupole couplings of various elements lay typically 10% from the measured ones, and within 25% four times in five, though small ones can be far off."}, "notes": ["Spin–orbit coupling is left out, which can move the gradients at and beside In and Sn. In our tests it moved some heavy elements' by next to nothing, and Bi's in Bi₂Se₃ by over half.", "The remaining notes are on the crystal's structure and ground state.", "r²SCAN puts grey tin, the reference for Sn, about 0.1 eV per atom too far below white tin, the metal (against the real difference in Mehl et al., arXiv:2010.07168). So a metal's formation energy can be about 0.1 eV too high for each Sn atom, as our fit to measured intermetallics also finds, with a wide scatter. That changes its energy above the hull only where elemental Sn is a competing phase."], "caution": "Some of these results are doubtful; see the notes after them.", "values": {"sites": null}, "structure": {"cell": {"a": 3.288, "c": 8.725}, "sites": [["Zn", "1a", 0, 0, 0], ["In", "2h", 0.5, 0.5, 0.2171], ["Sn", "1b", 0, 0, 0.5]], "relaxed_in": "r²SCAN", "starting_structure": "a calculated one from the Alexandria database"}, "ground_state": {"method": "r²SCAN", "program": "dft", "energy_above_hull_meV_per_atom": 141, "magnetic_order": "none"}, "notes_on_the_results": {"notes": ["The gradients are for atoms at rest. Vzz is the tensor's principal value of largest size, in 10²¹ V/m², and η its asymmetry. C_Q is the size of eQVzz/h, for ¹¹⁵In, which has spin 9/2 and Q = +772 mb (Stone, IAEA, INDC(NDS)-0833, 2021). None is given as a value, since a gradient at In didn't settle.", "The gradient at In didn't settle, since its Vzz of about +0.10 changes by 0.10 on a coarser mesh of k-points.", "Vzz at other sites: Zn −0.77, Sn +1.59.", "At another element's site that isn't called unsure, a coarser mesh of k-points may change the gradient by up to a quarter, or by 0.04 × 10²¹ V/m² where it is small."]}, "run_times": {"this_property": ["r²SCAN single point with electric field gradients (4 atoms, 10,368 k-points): 17 s on 16 vCPUs (AMD EPYC).", "r²SCAN single point with electric field gradients (4 atoms, 4,332 k-points): 22 s on 4 vCPUs (AMD EPYC).", "Together these used 6.0 vCPU-minutes."]}}